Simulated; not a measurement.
{"material": "Hf0.5Zr0.5O2 with Y on 12.5% of the cation sites and compensating vacancies on 3.12% of the O sites, as a (001) film at 0% biaxial strain", "wanted": "its permittivity, stiffness and piezoelectric constants", "series": ["Hf0.5Zr0.5O2 with 2n Y on cation sites and n anion vacancies, in a cell of 32 formula units, as a (001) film at 0% strain: the number n changes", "Hf0.5Zr0.5O2 with 4 X on cation sites and 2 anion vacancies, in a cell of 32 formula units, as a (001) film at 0% strain: the element X changes", "Fluorite oxides with 4 Y on cation sites and 2 anion vacancies, in a cell of 32 formula units, as a (001) film at 0% strain: the host changes", "Hf0.5Zr0.5O2 with 4 Y on cation sites and 2 anion vacancies, in a cell of 32 formula units, as a (001) film: the strain changes"], "method": "Plane-wave PAW DFT in our DFT code, at 0 K, in a neutral periodic cell of 32 formula units, Hf14Zr14Y4O62, with a smooth cutoff centred at 570 eV (510 in HSE06). Structures were searched with the learned potential PET-MAD, and relaxed on the forces of r²SCAN+rVV10. The cations are in one fixed quasi-random arrangement. Vacancies and guest anions are on the lowest sites that a search of each stress-free phase found. The search for the tetragonal phase leans against forms in which Hf and Zr lose their eighth bond, so such a form can lie lower. The film is a bulk cell with no surfaces, whose plane is held at this strain from the same composition's stress-free polar phase (positive is tensile). It can stretch and shear out of that plane. The other phases are clamped to that plane, each in the lowest of the orientations that fit it best. One that wasn't found may last in an orientation that fits less well. Values in r²SCAN, PBEsol and LDA are each relaxed again in that functional, on its own lattice. Gaps are between the last filled and the first empty level on four k-points that include Γ, after a search for lower electronic states, and HSE06's are on the r²SCAN+rVV10 structures. Optical permittivities and Born charges are by perturbation theory, on k-points that our DFT code refines. The ions' harmonic response, the stiffness and the Berry phases are by finite differences on the k-point (¼, ¼, ¼).", "definitions": "Permittivities are relative and at fixed strain, stiffnesses are at fixed field, and piezoelectric constants are the proper ones. All are those of one domain, with no part from moving walls, hopping defects or a change of phase. Axes 1, 2 and 3 are x, y and z, which lie along or near each cell's a, b and c. In the polar phase a is the long axis, and c points along the polarisation as counted from the fluorite structure. The tetragonal phase has a cell like the fluorite's, and its fourfold axis is that of its largest shift, which is usually a. d33f is along the normal of the film, with the plane across it clamped. A mean is a third of the trace. Stiffnesses are the slopes of the stress in the strained state, and C13 is that of σ3. The effective polar frequency is that at which one vibration with all the Born charges' strength would give the ions' part of the permittivity. The shifts are means along axis 3, for a field or a strain along it, and linearity is tested only there. Coordinations are Hoppe's effective ones.", "known_errors": ["Mean errors of r²SCAN+rVV10 against measurements at room temperature, with marks that were set beforehand: monoclinic and polar fluorites' static permittivity, 17% on 4 values (mark 25%); bulk yttria-stabilised zirconia's static permittivity, 21% on 4 values (mark 20%) and 44% on 1 change with doping, which misses; doped tetragonal and cubic films' static permittivity, 41% on 6 values (mark 25%), which misses; yttria-stabilised zirconia's optical permittivity, 9% on 1 value (mark 10%).", "For HfO2 and its alloys alone, the sizes were off by these amounts: static permittivity −31 to +145% (8 values).", "For ZrO2 and its alloys alone, the sizes were off by these amounts: static permittivity −11 to +27% (6 values); optical permittivity +9% (1 value).", "Laboratories differ by up to about half on these permittivities. Stiffnesses, piezoelectric constants, strained films and uncompensated vacancies weren't checked against measurements.", "Against denser k-meshes, in one or two doped cells, the semilocal permittivities, stiffnesses and e33 moved by 0.2% at most, and the shears' e by under 2%, but the one k-point splits tetragonal HfO2's two equal principal values by up to 6%.", "In 16 polar cells VASP, along our DFT code's patterns of shifts, differed on average by 2.9% in the ions' part of ε33, 3.7% in e33 and 0.6% in C33.", "In 3 doped hafnias, the standard deviation between two or three quasi-random arrangements was 0 to 2% in the monoclinic phase's mean static permittivity, 1 to 5% in the polar one's, 18 to 39% in the tetragonal one's and 7 to 43% in e33.", "In 5 doped zirconias, the standard deviation between two or three quasi-random arrangements was 0 to 1% in the monoclinic phase's mean static permittivity, 1 to 10% in the polar one's, 2 to 7% in the tetragonal one's and 3 to 32% in e33."], "doubts": ["Some of these results are doubtful; see the notes after them."], "phases": {"polar orthorhombic (Pca2₁)": {"mean_static_permittivity": {"r²SCAN+rVV10": 24.0, "r²SCAN": 24.4, "PBEsol": 25.6, "LDA": 24.5}, "static_permittivity_normal_to_the_film": {"r²SCAN+rVV10": 27.7, "r²SCAN": 28.0, "PBEsol": 29.5, "LDA": 28.2}, "static_permittivity_11_22_33": {"r²SCAN+rVV10": [20.3, 23.9, 27.7], "r²SCAN": [20.6, 24.7, 28.0], "PBEsol": [21.6, 25.8, 29.5], "LDA": [20.6, 24.6, 28.2]}, "mean_optical_permittivity": {"r²SCAN+rVV10": 4.72, "r²SCAN": 4.7, "PBEsol": 5.14, "LDA": 5.14}, "e33_C_per_m2": {"r²SCAN+rVV10": -0.76, "r²SCAN": -0.61, "PBEsol": -0.65, "LDA": -0.86}, "e31_C_per_m2": {"r²SCAN+rVV10": -0.03, "r²SCAN": -0.33, "PBEsol": 0.15, "LDA": 0.37}, "e32_C_per_m2": {"r²SCAN+rVV10": -1.12, "r²SCAN": -1.08, "PBEsol": -1.01, "LDA": -1.02}, "e15_C_per_m2": {"r²SCAN+rVV10": 0.21, "r²SCAN": 0.13, "PBEsol": 0.24, "LDA": 0.26}, "e24_C_per_m2": {"r²SCAN+rVV10": 0.7, "r²SCAN": 0.67, "PBEsol": 0.74, "LDA": 0.85}, "d33f_pm_per_V": {"r²SCAN+rVV10": -1.84, "r²SCAN": -1.44, "PBEsol": -1.59, "LDA": -2.11}, "C11_C22_C33_GPa": {"r²SCAN+rVV10": [339, 381, 386], "r²SCAN": [325, 376, 382], "PBEsol": [323, 367, 371], "LDA": [358, 392, 395]}, "C23_C13_C12_GPa": {"r²SCAN+rVV10": [133, 117, 146], "r²SCAN": [130, 108, 137], "PBEsol": [130, 114, 140], "LDA": [142, 134, 159]}, "C44_C55_C66_GPa": {"r²SCAN+rVV10": [76, 64, 101], "r²SCAN": [75, 60, 98], "PBEsol": [70, 58, 95], "LDA": [72, 69, 99]}, "gap_eV": {"r²SCAN+rVV10": 4.19, "r²SCAN": 4.24, "PBEsol": 3.76, "LDA": 3.75, "HSE06": 5.32}, "lattice_constants_A": {"r²SCAN+rVV10": [5.255, 5.079, 5.127], "r²SCAN": [5.273, 5.09, 5.141], "PBEsol": [5.245, 5.073, 5.119], "LDA": [5.195, 5.036, 5.078]}, "what_explains_them_in_r²SCAN+rVV10": {"angles_deg": [89.4, 90.0, 90.0], "volume_per_cation_site_A3": 34.21, "density_g_per_cm3": 7.772, "by_element": {"Y": {"coordination": 6.8, "bond_A": 2.287, "bader_charge_e": 2.25, "mean_born_charge_e": 3.95, "shift_against_O_pm_per_MV_per_cm": 1.11, "shift_against_O_pm_per_percent_of_strain": -1.13}, "Hf": {"coordination": 6.5, "bond_A": 2.121, "bader_charge_e": 2.72, "mean_born_charge_e": 5.16, "shift_against_O_pm_per_MV_per_cm": 1.04, "shift_against_O_pm_per_percent_of_strain": -0.67}, "Zr": {"coordination": 6.6, "bond_A": 2.143, "bader_charge_e": 2.68, "mean_born_charge_e": 5.27, "shift_against_O_pm_per_MV_per_cm": 1.01, "shift_against_O_pm_per_percent_of_strain": -0.59}, "O": {"coordination": 3.4, "bond_A": 2.144, "bader_charge_e": -1.37, "mean_born_charge_e": -2.61}}, "mean_stress_in_the_plane_GPa": 0.0, "anions'_mean_polar_shift_A": 0.237, "vacancies'_and_guest_anions'_sites": [{"what": "anion vacancy", "bonded_sites": ["Hf", "Y", "Zr"], "nearest_dopant_A": 2.0, "nearest_vacancy_A": 5.8}, {"what": "anion vacancy", "bonded_sites": ["Hf", "Hf", "Zr"], "nearest_dopant_A": 3.4, "nearest_vacancy_A": 5.8}], "effective_polar_frequency_per_cm": 288, "ions'_part_of_the_permittivity_33": {"linear": 23.0, "between fields of ±1 MV/cm": 23.1}, "with_the_ions_clamped": {"e33_C_per_m2": 0.5, "C33_GPa": 423}, "ions'_part_of_e33_C_per_m2": {"linear": -1.26, "between strains of ±0.5%": -1.27}}}, "tetragonal (P4₂/nmc)": {"orientation": "It has its fourfold axis in the film's plane.", "static_permittivity_normal_to_the_film": {"r²SCAN+rVV10": 31.1, "r²SCAN": 32.4, "PBEsol": 33.2, "LDA": 31.4}, "static_permittivity's_principal_values": {"r²SCAN+rVV10": [23.3, 29.7, 33.1], "r²SCAN": [23.5, 30.8, 34.0], "PBEsol": [25.2, 32.2, 34.3], "LDA": [24.8, 29.2, 35.4]}, "mean_optical_permittivity": {"r²SCAN+rVV10": 4.75, "r²SCAN": 4.72, "PBEsol": 5.16, "LDA": 5.18}, "gap_eV": {"r²SCAN+rVV10": 4.42, "r²SCAN": 4.46, "PBEsol": 3.94, "LDA": 3.91, "HSE06": 5.55}, "lattice_constants_A": {"r²SCAN+rVV10": [5.255, 5.079, 5.113], "r²SCAN": [5.273, 5.09, 5.127], "PBEsol": [5.245, 5.073, 5.104], "LDA": [5.195, 5.036, 5.059]}, "share_of_Hf_and_Zr_with_eight_bonds_of_those_that_vacancies_allow": {"r²SCAN+rVV10": 0.43, "r²SCAN": 0.38, "PBEsol": 0.48, "LDA": 0.52}, "what_explains_them_in_r²SCAN+rVV10": {"angles_deg": [89.4, 90.4, 90.0], "volume_per_cation_site_A3": 34.11, "density_g_per_cm3": 7.793, "by_element": {"Y": {"coordination": 7.7, "bond_A": 2.331, "bader_charge_e": 2.26, "mean_born_charge_e": 3.94, "shift_against_O_pm_per_MV_per_cm": 0.96}, "Hf": {"coordination": 6.5, "bond_A": 2.134, "bader_charge_e": 2.73, "mean_born_charge_e": 5.2, "shift_against_O_pm_per_MV_per_cm": 1.06}, "Zr": {"coordination": 6.5, "bond_A": 2.144, "bader_charge_e": 2.69, "mean_born_charge_e": 5.3, "shift_against_O_pm_per_MV_per_cm": 1.11}, "O": {"coordination": 3.4, "bond_A": 2.157, "bader_charge_e": -1.37, "mean_born_charge_e": -2.63}}, "mean_stress_in_the_plane_GPa": 1.6, "anions'_mean_tetragonal_shift_along_a_b_c_A": [0.18, 0.0, 0.1], "vacancies'_and_guest_anions'_sites": [{"what": "anion vacancy", "bonded_sites": ["Hf", "Hf", "Zr", "Zr"], "nearest_dopant_A": 4.1, "nearest_vacancy_A": 5.3}, {"what": "anion vacancy", "bonded_sites": ["Hf", "Hf", "Zr", "Zr"], "nearest_dopant_A": 4.2, "nearest_vacancy_A": 5.3}], "effective_polar_frequency_per_cm": 258, "ions'_part_of_the_permittivity_33": {"linear": 26.3, "between fields of ±1 MV/cm": 26.4}}}, "monoclinic (P2₁/c)": {"orientation": "It has its long axis (when stress-free) along the film's normal and its twofold axis in the film's plane.", "mean_static_permittivity": {"r²SCAN+rVV10": 18.0, "r²SCAN": 18.5, "PBEsol": 18.9, "LDA": 17.9}, "static_permittivity_normal_to_the_film": {"r²SCAN+rVV10": 15.7, "r²SCAN": 16.2, "PBEsol": 16.5, "LDA": 15.6}, "static_permittivity's_principal_values": {"r²SCAN+rVV10": [15.5, 18.8, 19.6], "r²SCAN": [15.9, 19.4, 20.0], "PBEsol": [16.3, 19.8, 20.7], "LDA": [15.4, 18.6, 19.6]}, "mean_optical_permittivity": {"r²SCAN+rVV10": 4.6, "r²SCAN": 4.57, "PBEsol": 4.98, "LDA": 4.99}, "gap_eV": {"r²SCAN+rVV10": 4.08, "r²SCAN": 4.13, "PBEsol": 3.63, "LDA": 3.59, "HSE06": 5.19}, "lattice_constants_A": {"r²SCAN+rVV10": [5.255, 5.079, 5.311], "r²SCAN": [5.273, 5.09, 5.334], "PBEsol": [5.245, 5.073, 5.314], "LDA": [5.195, 5.036, 5.266]}, "what_explains_them_in_r²SCAN+rVV10": {"angles_deg": [98.3, 90.3, 90.0], "volume_per_cation_site_A3": 35.06, "density_g_per_cm3": 7.583, "by_element": {"Y": {"coordination": 6.6, "bond_A": 2.275, "bader_charge_e": 2.24, "mean_born_charge_e": 3.94, "shift_against_O_pm_per_MV_per_cm": 0.54}, "Hf": {"coordination": 6.5, "bond_A": 2.116, "bader_charge_e": 2.71, "mean_born_charge_e": 5.11, "shift_against_O_pm_per_MV_per_cm": 0.45}, "Zr": {"coordination": 6.5, "bond_A": 2.134, "bader_charge_e": 2.67, "mean_born_charge_e": 5.17, "shift_against_O_pm_per_MV_per_cm": 0.46}, "O": {"coordination": 3.4, "bond_A": 2.138, "bader_charge_e": -1.36, "mean_born_charge_e": -2.58}}, "mean_stress_in_the_plane_GPa": -1.3, "vacancies'_and_guest_anions'_sites": [{"what": "anion vacancy", "bonded_sites": ["Hf", "Y", "Zr"], "nearest_dopant_A": 2.1, "nearest_vacancy_A": 5.4}, {"what": "anion vacancy", "bonded_sites": ["Hf", "Hf", "Zr"], "nearest_dopant_A": 3.5, "nearest_vacancy_A": 5.4}], "effective_polar_frequency_per_cm": 341, "ions'_part_of_the_permittivity_33": {"linear": 11.3, "between fields of ±1 MV/cm": 11.3}}}}, "r²SCAN+rVV10_structure_of_the_polar_phase": {"cell_A": [[10.51, 0.0, 0.0], [0.0, 10.158, 0.0], [-0.004, 0.115, 10.254]], "fractional_positions": {"Y": "0.9863 0.9961 0.0005; 0.7626 0.4813 0.7296; 0.4987 0.4887 0.4988; 0.5134 0.2553 0.2488", "Hf": "0.9835 0.9894 0.5065; 0.0186 0.7581 0.2498; 0.9921 0.4945 0.4937; 0.0170 0.2583 0.7516; 0.7349 0.7557 0.5024; 0.7590 0.2530 0.4851; 0.4968 0.7653 0.7437; 0.5113 0.7524 0.2427; 0.4825 0.4935 0.0066; 0.5089 0.2638 0.7683; 0.2603 0.9911 0.2470; 0.2327 0.7582 0.9991; 0.2296 0.7556 0.5025; 0.2313 0.2645 0.0061", "Zr": "0.0152 0.7560 0.7547; 0.9817 0.4935 0.9974; 0.0197 0.2599 0.2503; 0.7641 0.9898 0.7515; 0.7629 0.9912 0.2616; 0.7407 0.7694 0.0184; 0.7666 0.4921 0.2497; 0.7358 0.2604 0.9999; 0.4816 0.9934 0.9985; 0.4789 0.9791 0.4803; 0.2597 0.9969 0.7487; 0.2685 0.4927 0.7501; 0.2662 0.4911 0.2526; 0.2387 0.2598 0.5038", "O": "0.8588 0.8527 0.8781; 0.8805 0.8491 0.6278; 0.8654 0.8575 0.3827; 0.8769 0.8545 0.1388; 0.9182 0.5979 0.8235; 0.8260 0.5861 0.5464; 0.9367 0.5912 0.3130; 0.8143 0.5940 0.0672; 0.8706 0.3467 0.8725; 0.8966 0.3529 0.6150; 0.8774 0.3595 0.3689; 0.8848 0.3613 0.1228; 0.9272 0.0926 0.8129; 0.8174 0.0866 0.5797; 0.9196 0.1037 0.3426; 0.8123 0.1040 0.0980; 0.6136 0.8600 0.8727; 0.6237 0.9032 0.6195; 0.6114 0.8710 0.3734; 0.6314 0.9013 0.1278; 0.6069 0.6427 0.6300; 0.6768 0.6498 0.3331; 0.5729 0.6594 0.0726; 0.6112 0.3989 0.8734; 0.6340 0.3264 0.6195; 0.6396 0.3838 0.3724; 0.6356 0.3975 0.1189; 0.6740 0.1481 0.8257; 0.6568 0.1233 0.3735; 0.5660 0.1593 0.0577; 0.3585 0.8603 0.8709; 0.3774 0.8576 0.6182; 0.3617 0.8481 0.3731; 0.3835 0.8555 0.1215; 0.4390 0.5986 0.8335; 0.3293 0.6048 0.5853; 0.4316 0.5899 0.3134; 0.3190 0.5965 0.0738; 0.3665 0.3600 0.8806; 0.3858 0.3533 0.6362; 0.3644 0.3567 0.3801; 0.3752 0.3612 0.1232; 0.4315 0.0883 0.8192; 0.3438 0.1009 0.5730; 0.4242 0.0740 0.3155; 0.3168 0.0920 0.0710; 0.1178 0.8887 0.8694; 0.1331 0.8932 0.6221; 0.1112 0.8953 0.3750; 0.1383 0.8855 0.1275; 0.1800 0.6529 0.8270; 0.0709 0.6557 0.5774; 0.1800 0.6565 0.3304; 0.0645 0.6620 0.0707; 0.1159 0.3929 0.8753; 0.1393 0.3949 0.6247; 0.1202 0.3915 0.3751; 0.1319 0.4016 0.1256; 0.1813 0.1586 0.8299; 0.0779 0.1502 0.5809; 0.1809 0.1546 0.3274; 0.0747 0.1672 0.0834"}}, "notes_on_the_results": {"doubts": ["In every method the tetragonal cell has distorted with the cell's own period, and only 38 to 52% of the Hf and Zr that could have eight bonds keep them. That can halve its permittivity."]}, "run_times": ["one phase's search with PET-MAD, and its r²SCAN+rVV10 relaxations in our DFT code, 3 runs (94 atoms): 1,165 to 1,609 s each on 4 vCPUs (AMD EPYC).", "one phase's search with PET-MAD, and its r²SCAN+rVV10 relaxations in our DFT code, 3 runs (94 atoms): 1,844 to 3,219 s each on 8 vCPUs (AMD EPYC).", "one phase's r²SCAN+rVV10 relaxations in our DFT code as a clamped film, with starts and steps from PET-MAD, 3 runs (94 atoms): 271 to 552 s each on 8 vCPUs (AMD EPYC, Intel Xeon).", "r²SCAN+rVV10 relaxations and responses to fields and strains, for 3 phases, in our DFT code (94 atoms): 3,953 s on 16 vCPUs (AMD EPYC).", "the phases relaxed again in r²SCAN, in our DFT code, with steps from PET-MAD (94 atoms): 365 s on 8 vCPUs (Intel Xeon).", "r²SCAN relaxations and responses to fields and strains, for 3 phases, in our DFT code (94 atoms): 2,342 s on 16 vCPUs (AMD EPYC).", "the phases relaxed again in PBEsol, in our DFT code, with steps from PET-MAD (94 atoms): 279 s on 8 vCPUs (Intel Xeon).", "PBEsol relaxations and responses to fields and strains, for 3 phases, in our DFT code (94 atoms): 3,261 s on 16 vCPUs (Intel Xeon).", "the phases relaxed again in LDA, in our DFT code, with steps from PET-MAD (94 atoms): 437 s on 8 vCPUs (Intel Xeon).", "LDA relaxations and responses to fields and strains, for 3 phases, in our DFT code (94 atoms): 644 s on 16 vCPUs (AMD EPYC).", "HSE06 single points in our DFT code, with a search for lower electronic states (94 atoms): 27 s on one H100."]}